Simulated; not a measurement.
{"series": "CH2NC* → CH2* + CN*, on the clean faces of conductors", "what_changes": "the face", "about": "These values are gathered from the members' own records, and the series may have further members that aren't given here. A pair of members is compared in the methods that have both. The methods disagree on it if two put it in opposite orders, each by more than any stated margin, and it's otherwise too close to tell if one is within that margin. Signs are counted likewise. A percentage is null where the mean size is within the margin. Agreement between methods doesn't show that they're right.", "quantities": [{"quantity": "the reaction's energy, in eV", "methods_and_checks": ["Plane-wave PAW DFT. rev-vdW-DF2 made the structures and vibrations, from starts that learned potentials proposed, and r²SCAN+rVV10, optB88-vdW and RPBE are single points on those structures. optB88-vdW is close kin to rev-vdW-DF2, so their agreement shows little, and RPBE has no dispersion, so it binds large fragments too weakly. A star marks what is adsorbed. Each fragment is alone in its cell on a clean face, where a film that grows is crowded and rough. Energies are electronic, with no zero-point energy unless they say so. Against 9 binding energies of H, O and small molecules on Ru, Rh and Ir, derived from measurements, the mean absolute error was 0.33 eV (29% of the mean size) in rev-vdW-DF2, 0.49 (43%) in r²SCAN+rVV10, 0.33 (29%) in optB88-vdW and 0.29 (25%) in RPBE. In rev-vdW-DF2, all of them were too strong. RPBE's error is mostly that of NH₃ and two alkanes, which it binds too weakly or not at all. In rev-vdW-DF2, 7 differences between them of over 0.2 eV (0.61 on average) were 25% off, and 100% had the right sign. So rev-vdW-DF2 missed our pass mark (0.2 eV and 25%, with differences under 50% off and 85% right in sign). Trends between faces are barely tested. No measured case had a halogen, a precursor or a large ligand, or was on Mo or a compound."], "members": [{"member": "C54-TiSi₂(131)", "rev-vdW-DF2": -0.79, "r²SCAN+rVV10": -0.95, "optB88-vdW": -0.74, "RPBE": -0.48}, {"member": "CoAl(110)", "rev-vdW-DF2": -0.41, "r²SCAN+rVV10": -0.77, "optB88-vdW": -0.32, "RPBE": -0.07}, {"member": "CoSi(100)", "rev-vdW-DF2": 0.02, "r²SCAN+rVV10": -0.08, "optB88-vdW": -0.01, "RPBE": -0.04}, {"member": "CoSi₂(111)", "rev-vdW-DF2": -0.17, "r²SCAN+rVV10": -0.34, "optB88-vdW": -0.18, "RPBE": -0.12}, {"member": "CsCl-type RuSi(110)", "rev-vdW-DF2": 0.35, "r²SCAN+rVV10": 0.24, "optB88-vdW": 0.32, "RPBE": 0.38}, {"member": "Cu(111)", "rev-vdW-DF2": 0.34, "r²SCAN+rVV10": 0.04, "optB88-vdW": 0.32, "RPBE": 0.5}, {"member": "IrAl(110)", "rev-vdW-DF2": 0.1, "r²SCAN+rVV10": 0.04, "optB88-vdW": 0.07, "RPBE": 0.06}, {"member": "IrSi(011)", "rev-vdW-DF2": 0.23, "r²SCAN+rVV10": 0.05, "optB88-vdW": 0.28, "RPBE": 0.3}, {"member": "MnP-type RhSi(011)", "rev-vdW-DF2": 0.2, "r²SCAN+rVV10": 0.07, "optB88-vdW": 0.09, "RPBE": -0.08}, {"member": "Mo(110)", "rev-vdW-DF2": -1.16, "r²SCAN+rVV10": -1.35, "optB88-vdW": -1.15, "RPBE": -1.15}, {"member": "Mo₅Si₃(110)", "rev-vdW-DF2": -0.47, "r²SCAN+rVV10": -0.66, "optB88-vdW": -0.51, "RPBE": -0.35}, {"member": "NiSi(010)", "rev-vdW-DF2": -0.43, "r²SCAN+rVV10": -0.58, "optB88-vdW": -0.5, "RPBE": -0.47}, {"member": "NiSi(111)", "rev-vdW-DF2": -0.3, "r²SCAN+rVV10": -0.4, "optB88-vdW": -0.32, "RPBE": -0.21}, {"member": "NiSi₂(111)", "rev-vdW-DF2": 0.02, "r²SCAN+rVV10": 0.0, "optB88-vdW": -0.09, "RPBE": -0.19}, {"member": "RhAl(110)", "rev-vdW-DF2": -0.06, "r²SCAN+rVV10": -0.19, "optB88-vdW": -0.05, "RPBE": -0.02}, {"member": "W(110)", "rev-vdW-DF2": -1.42, "r²SCAN+rVV10": -1.67, "optB88-vdW": -1.37, "RPBE": -1.4}, {"member": "β-Mo₂N(001)", "note": "CH2NC* had the program's warning on its electronic state: density in vacuum.", "rev-vdW-DF2": -0.35, "r²SCAN+rVV10": -0.42, "optB88-vdW": -0.3, "RPBE": -0.26}, {"member": "δ-Ni₂Si(100)", "rev-vdW-DF2": -0.3, "r²SCAN+rVV10": -0.47, "optB88-vdW": -0.3, "RPBE": -0.28}, {"member": "ε-TaN(10-11)", "rev-vdW-DF2": -0.87, "r²SCAN+rVV10": -0.98, "optB88-vdW": -0.86, "RPBE": -0.82}, {"member": "η₂-CuAl(001)", "rev-vdW-DF2": -0.59, "r²SCAN+rVV10": -0.55, "optB88-vdW": -0.78, "RPBE": -0.81}], "agreement": {"margin": 0.05, "all methods but RPBE": {"on_each_member's_sign": {"agree": 14, "disagree": 0, "too_close_to_tell": 6}, "on_each_pair's_order": {"agree": 162, "disagree": 5, "too_close_to_tell": 23}}, "all methods": {"on_each_member's_sign": {"agree": 13, "disagree": 1, "too_close_to_tell": 6}, "on_each_pair's_order": {"agree": 150, "disagree": 16, "too_close_to_tell": 24}}, "r²SCAN+rVV10 against rev-vdW-DF2": {"on_each_member's_sign": {"agree": 15, "disagree": 0, "too_close_to_tell": 5}, "on_each_pair's_order": {"agree": 169, "disagree": 3, "too_close_to_tell": 18}, "mean_difference": -0.146, "mean_absolute_difference_as_percent_of_the_mean_size": 34.8, "mean_absolute_difference_in_changes_between_members_as_percent_of_their_mean_size": 18.2}, "optB88-vdW against rev-vdW-DF2": {"on_each_member's_sign": {"agree": 17, "disagree": 0, "too_close_to_tell": 3}, "on_each_pair's_order": {"agree": 173, "disagree": 0, "too_close_to_tell": 17}, "mean_difference": -0.017, "mean_absolute_difference_as_percent_of_the_mean_size": 11.4, "mean_absolute_difference_in_changes_between_members_as_percent_of_their_mean_size": 13.1}, "RPBE against rev-vdW-DF2": {"on_each_member's_sign": {"agree": 16, "disagree": 1, "too_close_to_tell": 3}, "on_each_pair's_order": {"agree": 163, "disagree": 9, "too_close_to_tell": 18}, "mean_difference": 0.0275, "mean_absolute_difference_as_percent_of_the_mean_size": 26.2, "mean_absolute_difference_in_changes_between_members_as_percent_of_their_mean_size": 30.2}}}, {"quantity": "the barrier, as the rise from the reactants to the highest of them, the top and the products, in eV", "methods_and_checks": ["Plane-wave PAW DFT. rev-vdW-DF2 made the structures and vibrations, from starts that learned potentials proposed, and r²SCAN+rVV10, optB88-vdW and RPBE are single points on those structures. optB88-vdW is close kin to rev-vdW-DF2, so their agreement shows little, and RPBE has no dispersion, so it binds large fragments too weakly. A star marks what is adsorbed. Each fragment is alone in its cell on a clean face, where a film that grows is crowded and rough. Energies are electronic, with no zero-point energy unless they say so. Against 15 barriers of small molecules on Ru, Rh, Ir and NiAl, derived from measurements (three are those of functionals that match molecular beams, one of them RPBE), the mean absolute error was 0.41 eV (46% of the mean size) in rev-vdW-DF2, 0.50 (55%) in r²SCAN+rVV10, 0.35 (39%) in optB88-vdW and 0.16 (18%) in RPBE. On average rev-vdW-DF2 put the 7 from the gas 0.56 eV (77%) too low, the 5 splittings on the surface 0.29 eV (31%) too low and the 3 recombinations 0.28 eV (22%) too high. In rev-vdW-DF2, 29 differences between them of over 0.2 eV (0.87 on average) were 58% off, and 86% had the right sign. So rev-vdW-DF2 missed our pass mark (0.2 eV and 25%, with differences under 50% off and 85% right in sign). RPBE met it. Trends between faces are barely tested. No measured case had a halogen, a precursor or a large ligand, or was on Mo or a silicide."], "members": [{"member": "C54-TiSi₂(131)", "rev-vdW-DF2": 0.99, "r²SCAN+rVV10": 1.01, "optB88-vdW": 1.0, "RPBE": 1.2}, {"member": "CoAl(110)", "note": "The top has a moment, but r²SCAN+rVV10 would make the whole slab a magnet. So that method ran without spin, and its energy includes rev-vdW-DF2's change with spin, of -0.00 eV. The top had the program's warning on its electronic state: unconfirmed state. ", "rev-vdW-DF2": 0.68, "r²SCAN+rVV10": 0.57, "optB88-vdW": 0.73, "RPBE": 0.87}, {"member": "CoSi(100)", "rev-vdW-DF2": 1.04, "r²SCAN+rVV10": 1.06, "optB88-vdW": 1.02, "RPBE": 1.01}, {"member": "CoSi₂(111)", "rev-vdW-DF2": 1.06, "r²SCAN+rVV10": 1.06, "optB88-vdW": 1.01, "RPBE": 1.05}, {"member": "CsCl-type RuSi(110)", "rev-vdW-DF2": 0.96, "r²SCAN+rVV10": 1.0, "optB88-vdW": 0.86, "RPBE": 0.82}, {"member": "Cu(111)", "rev-vdW-DF2": 1.19, "r²SCAN+rVV10": 0.95, "optB88-vdW": 1.18, "RPBE": 1.47}, {"member": "IrAl(110)", "rev-vdW-DF2": 0.46, "r²SCAN+rVV10": 0.44, "optB88-vdW": 0.41, "RPBE": 0.4}, {"member": "IrSi(011)", "rev-vdW-DF2": 1.59, "r²SCAN+rVV10": 1.45, "optB88-vdW": 1.49, "RPBE": 1.47}, {"member": "MnP-type RhSi(011)", "rev-vdW-DF2": 1.41, "r²SCAN+rVV10": 1.31, "optB88-vdW": 1.3, "RPBE": 1.31}, {"member": "Mo(110)", "rev-vdW-DF2": 0.66, "r²SCAN+rVV10": 0.65, "optB88-vdW": 0.66, "RPBE": 0.63}, {"member": "Mo₅Si₃(110)", "rev-vdW-DF2": 1.17, "r²SCAN+rVV10": 1.13, "optB88-vdW": 1.15, "RPBE": 1.4}, {"member": "NiSi(010)", "rev-vdW-DF2": 1.12, "r²SCAN+rVV10": 1.15, "optB88-vdW": 1.06, "RPBE": 1.14}, {"member": "NiSi(111)", "note": "The top moves an atom of the slab by 0.96 Å, so it doesn't simply lie on the face as that was cut.", "rev-vdW-DF2": 1.51, "r²SCAN+rVV10": 1.52, "optB88-vdW": 1.44, "RPBE": 1.52}, {"member": "NiSi₂(111)", "rev-vdW-DF2": 1.05, "r²SCAN+rVV10": 1.09, "optB88-vdW": 0.93, "RPBE": 0.94}, {"member": "RhAl(110)", "rev-vdW-DF2": 0.68, "r²SCAN+rVV10": 0.68, "optB88-vdW": 0.63, "RPBE": 0.63}, {"member": "W(110)", "rev-vdW-DF2": 0.57, "r²SCAN+rVV10": 0.59, "optB88-vdW": 0.58, "RPBE": 0.6}, {"member": "β-Mo₂N(001)", "note": "CH2NC* had the program's warning on its electronic state: density in vacuum.", "rev-vdW-DF2": 1.18, "r²SCAN+rVV10": 1.23, "optB88-vdW": 1.13, "RPBE": 1.14}, {"member": "δ-Ni₂Si(100)", "rev-vdW-DF2": 0.73, "r²SCAN+rVV10": 0.68, "optB88-vdW": 0.79, "RPBE": 0.82}, {"member": "ε-TaN(10-11)", "rev-vdW-DF2": 0.96, "r²SCAN+rVV10": 0.91, "optB88-vdW": 0.91, "RPBE": 1.01}, {"member": "η₂-CuAl(001)", "rev-vdW-DF2": 1.22, "r²SCAN+rVV10": 1.16, "optB88-vdW": 1.08, "RPBE": 1.05}], "agreement": {"margin": 0.05, "all methods but RPBE": {"on_each_member's_sign": {"agree": 20, "disagree": 0}, "on_each_pair's_order": {"agree": 153, "disagree": 10, "too_close_to_tell": 27}}, "all methods": {"on_each_member's_sign": {"agree": 20, "disagree": 0}, "on_each_pair's_order": {"agree": 137, "disagree": 22, "too_close_to_tell": 31}}, "r²SCAN+rVV10 against rev-vdW-DF2": {"on_each_member's_sign": {"agree": 20, "disagree": 0}, "on_each_pair's_order": {"agree": 158, "disagree": 6, "too_close_to_tell": 26}, "mean_difference": -0.0295, "mean_absolute_difference_as_percent_of_the_mean_size": 5.2, "mean_absolute_difference_in_changes_between_members_as_percent_of_their_mean_size": 21.9}, "optB88-vdW against rev-vdW-DF2": {"on_each_member's_sign": {"agree": 20, "disagree": 0}, "on_each_pair's_order": {"agree": 163, "disagree": 1, "too_close_to_tell": 26}, "mean_difference": -0.0435, "mean_absolute_difference_as_percent_of_the_mean_size": 5.6, "mean_absolute_difference_in_changes_between_members_as_percent_of_their_mean_size": 17.7}, "RPBE against rev-vdW-DF2": {"on_each_member's_sign": {"agree": 20, "disagree": 0}, "on_each_pair's_order": {"agree": 149, "disagree": 9, "too_close_to_tell": 32}, "mean_difference": 0.0125, "mean_absolute_difference_as_percent_of_the_mean_size": 9.7, "mean_absolute_difference_in_changes_between_members_as_percent_of_their_mean_size": 40.9}}}]}